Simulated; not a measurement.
{"formula": "La3Fe2Si2N3", "space_group": "I4/mmm", "property": "relaxed structure and formation energy", "method": {"name": "r²SCAN", "program": "dft", "known_error": "On magnetic metals in our tests, it missed measured formation enthalpies by 0.08 eV per atom and volumes by 2% on average. Its competing phases and elements may have used one too. Put on one zero, their energies agreed within 0.13 meV per atom in nine of ten, but about one magnetic run in fifty ended in another state."}, "notes": ["A learned potential took the relaxation's first steps, and DFT finished it. No distortion of lower symmetry was looked for, except any that an order of spins or orbitals brings, so the crystal may be unstable against one.", "The hull is built from a list of measured and predicted phases of these elements, in the same method. Most of those were relaxed by a learned potential and then loosely by DFT, which in a few left the potential's cell as it was.", "In our tests the cohesive energies of 22 transition metals missed by 0.4 eV per atom on average, and a compound carries its elements' errors in proportion.", "The states at the Fermi level are averaged over about 0.1 eV.", "A label such as La1 counts that element's sites, in the structure's order.", "Our list of phases has no other structure of this formula, so none was compared.", "r²SCAN can give a metal moments that are too large, or that the real one lacks, and can choose the wrong order."], "caution": "Some of these results are doubtful; see the notes after them.", "values": {"formation_energy_eV_per_atom": -1.13, "energy_above_hull_meV_per_atom": 0, "cohesive_energy_eV_per_atom": 5.61, "band_gap_eV": 0.0, "states_at_fermi_level_per_eV_per_atom": 0.24, "unenhanced_sommerfeld_coefficient_mJ_per_K2_per_mol_of_atoms": 0.57, "density_g_per_cm3": 6.42, "volume_Å3_per_atom": 16.21, "magnetic_order": "ferromagnetic", "kind_of_order_is_decided_in_this_method": false, "net_moment_μB_per_formula_unit": 3.87, "dimensions_of_bonding": 3, "is_polar": false, "nearest_neighbours_Å": {"Si–N": 1.77, "Fe–Si": 2.35, "La–N": 2.5}, "neighbours": {"La1": "6 N (2 at 2.50 and 4 at 2.68 Å) and 12 La (8 at 3.76 and 4 at 3.79 Å) [LaN₆ octahedron]", "La2": "5 N (1 at 2.65 and 4 at 2.68 Å), 4 Si at 3.13 Å, 4 Fe at 3.55 Å and 8 La (4 at 3.76 and 4 at 3.79 Å)", "Fe": "4 Si at 2.35 Å and 4 Fe at 2.68 Å", "Si": "1 N at 1.77 Å, 4 Fe at 2.35 Å and 4 La at 3.13 Å", "N1": "6 La (2 at 2.65 and 4 at 2.68 Å) [NLa₆ octahedron]", "N2": "1 Si at 1.77 Å and 5 La (1 at 2.50 and 4 at 2.68 Å) [NSiLa₅ octahedron, angles 87 to 93°]"}, "shortest_distances_of_other_pairs_Å": {"Si–Si": 3.79}, "lowest_mixture_of_other_formulas": [{"formula": "LaFeSiN", "space_group": "P4/nmm", "share_of_atoms": 0.8, "formation_energy_eV_per_atom": -1.024, "structure_is_by_analogy": true}, {"formula": "LaN", "space_group": "I4mm", "share_of_atoms": 0.2, "formation_energy_eV_per_atom": -1.531, "structure_is_from": "our own calculations"}], "energy_above_that_mixture_meV_per_atom": -5}, "structure": {"cell": {"a": 3.786, "c": 22.622}, "sites": [["La", "2a", 0, 0, 0], ["La", "4e", 0, 0, 0.383], ["Fe", "4d", 0, 0.5, 0.25], ["Si", "4e", 0, 0, 0.1885], ["N", "2b", 0, 0, 0.5], ["N", "4e", 0, 0, 0.1104]], "relaxed_in": "r²SCAN", "before_relaxation": {"source": "a calculated one from the Open Quantum Materials Database", "space_group": "I4/mmm", "cell": {"a": 3.785, "c": 22.306}, "sites": [["La", "2a", 0, 0, 0], ["La", "4e", 0, 0, 0.3813], ["Fe", "4d", 0, 0.5, 0.25], ["Si", "4e", 0, 0, 0.191], ["N", "2b", 0, 0, 0.5], ["N", "4e", 0, 0, 0.1114]]}}, "notes_on_the_results": {"notes": ["Through its 6 N, La1 shares edges with 12 La, and corners with 4 La (La–N–La 180°). Through its 5 N, La2 shares edges with 8 La, and corners with 5 La (La–N–La 174 to 180°). That count leaves out Fe and Si.", "The formation energy is relative to double hcp La, ferromagnetic bcc Fe, diamond Si and N₂ molecules.", "The LaN in the mixture lies 12 meV per atom below a measured form, which is in space group Fm-3m (COD 1537959).", "The relaxed crystal is itself among the listed phases, one from OQMD.", "The magnetic order is undecided, since the lowest states are too close to rank with confidence.", "Its electrons could fill whole bands, but these overlap the next by at least 1.27 eV."]}, "run_times": {"relaxation_and_ground_state": ["The learned potential PET-OMat, first guess at the structure, which DFT may not use (10 atoms): 8 s on 4 vCPUs (Intel Xeon).", "r²SCAN single point, 9 runs (10 atoms): from 12 s (72 k-points, spin-polarised) to 34 s (512 k-points, spin-polarised, light settings) on 4 vCPUs (AMD EPYC), summing to 3.7 min.", "r²SCAN single point, 16 runs (spin-polarised): from 8 s (20 atoms, 144 k-points, light settings) to 73 s (40 atoms, 160 k-points) on 16 vCPUs (AMD EPYC), summing to 6.4 min.", "r²SCAN relaxation, 4 runs (6 steps): from 14 s (10 atoms, 256 k-points, spin-polarised) to 73 s (40 atoms, 80 k-points, spin-polarised) on 16 vCPUs (AMD EPYC), summing to 2.4 min.", "r²SCAN single point with band energies (10 atoms, 784 k-points, bands at 119 k-points, spin-polarised): 21 s on 16 vCPUs (AMD EPYC).", "Together these used 2.7 vCPU-hours."]}}